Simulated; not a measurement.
{"formula": "Ti3O3N2", "space_group": "Cm", "property": "point defect", "of": {"defect": "N on O's site", "site": ["O", "2a", 0.1121, 0, 0.1842]}, "method": {"name": "r²SCAN supercell at one k-point, searched from several starting structures in PBEsol, relaxed in VASP, given its energies by single points in our DFT code, corrected for its size, and set against HSE06's band edges", "program": "VASP 6.6.1 for the supercells' structures, with our DFT code for their energies, our DFT code for the band edges and the permittivity, and pydefect 0.10.1 for the correction", "known_error": "This sort of defect wasn't checked systematically, but donors' levels deeper than 0.1 eV were 0.4 eV from measured ones on average, and anion vacancies' 0.6 eV; formation energies were 0.5 eV off for Schottky and Frenkel pairs, nearly all in halides, and a like calculation of neutral oxygen vacancies was 0.8 eV off. All those tests but the oxygen vacancies' had VASP's energies for the supercells, and not our DFT code's. The cells weren't relaxed again in our DFT code, which would usually change the energies only slightly."}, "notes": ["No charge more positive than +3 was calculated, though it may reach one, so a level may be missing, and the formation energy too high. Only the nearest neighbours are listed, so longer bonds may be left out. In such a compound of Ti, HSE06's gap may be too wide as well as too narrow, and the levels' depths err with it. The edges' error also passes into the formation energies of charged states, and of those with a shallow or localised carrier.", "The remaining notes are on the crystal's structure and ground state.", "The gap in r²SCAN is typically 20 to 30% too narrow, by our tests."], "caution": "Some of these results are doubtful; see the notes after them.", "values": {"host_band_gap_eV": 2.98, "stable_charges": null, "transition_levels": [{"charges": "+3/+1", "above_valence_band_eV": null, "below_conduction_band_eV": null}, {"charges": "+1/-1", "above_valence_band_eV": null, "below_conduction_band_eV": null}], "formation_energy_with_fermi_level_at_valence_band_top_eV": {"+3": null, "+2": -0.76, "+1": null, "-1": 2.2}, "formation_energy_with_fermi_level_in_mid_gap_eV": null, "growth_for_these_energies": {"chemical_potentials_from_elements_at_0_K_eV": {"N": 0.0, "O": -3.0}, "in_equilibrium_with": ["the phases into which the crystal would decompose, in its place", "solid Ti₈N₉ from our own calculations", "solid TiO₂ from the Materials Project"]}}, "structure": {"cell": {"a": 9.812, "b": 3.777, "c": 9.899, "beta": 90.57}, "sites": [["Ti", "2a", 0, 0, 0], ["Ti", "2a", 0.0079, 0, 0.3932], ["Ti", "2a", 0.0652, 0, 0.6951], ["Ti", "2a", 0.675, 0, 0.1936], ["Ti", "2a", 0.7204, 0, 0.4966], ["Ti", "2a", 0.73, 0, 0.8882], ["O", "2a", 0.1121, 0, 0.1842], ["O", "2a", 0.5503, 0, 0.0184], ["O", "2a", 0.6155, 0, 0.6898], ["O", "2a", 0.8186, 0, 0.3256], ["O", "2a", 0.909, 0, 0.8215], ["O", "2a", 0.9099, 0, 0.559], ["N", "2a", 0.1694, 0, 0.8663], ["N", "2a", 0.1708, 0, 0.5209], ["N", "2a", 0.5591, 0, 0.3649], ["N", "2a", 0.8192, 0, 0.0599]], "relaxed_in": "r²SCAN", "starting_structure": "a calculated one from the Alexandria database"}, "ground_state": {"method": "r²SCAN", "program": "our DFT code", "energy_above_hull_meV_per_atom": 36, "magnetic_order": "none"}, "notes_on_the_results": {"notes": ["Charges from +3 to −1 were calculated, in a supercell of 80 atoms whose images lie 9.8 Å apart. There, at one mean-value k-point, away from Γ, VASP relaxed 18 defect structures with PBEsol, and then, with r²SCAN, the best at each charge that the defect held. A relaxation stops, often at its first step in the second functional, once it is predicted to gain under 4 meV more in the first or 8 meV in the second, and that gain is counted. One that runs out of steps may have up to 50 meV left. The size correction (after Kumagai and Oba) uses a static permittivity of 26 to 57 by axis. Of three sites it is on the one that is lowest at a charge of −1, by 0.01 and 0.53 eV in PBEsol. Its other charges were started only there, and on another site its levels may differ. Of the six sites that O has, only three were calculated.", "Aligned by the mean electrostatic potential, HSE06's valence-band top lies 0.41 eV below r²SCAN's, and its conduction-band bottom 0.51 eV above r²SCAN's, whose gap is 2.06 eV with the supercell's settings. Unless it is said below, a deep level stays put while those edges move, so its depth changes by that edge's shift.", "The formation energies and levels are from single points in our DFT code with r²SCAN, at the same k-point, on the structures that VASP relaxed: the perfect cell's and the defect's at charges of +3, +2, +1 and −1. The elements' energies are our DFT code's too, as the chemical potentials are. The structures, the spins and the orbitals that decide which states count are VASP's. So are r²SCAN's own gap and band edges above.", "The level (+1/−1) isn't given: a further electron may well be held like the one before it, but this method can't show how deeply. The charge of −1 may not be stable at all, since the state at a charge of +1 may lie lower.", "At a charge of −1, it has 4 Ti at 1.94 to 2.19 Å, where O had 4 Ti at 1.99 to 2.32 Å. At a charge of +3, it has 1 N at 1.25 Å and 2 Ti at 2.00 to 2.12 Å, where O had 4 Ti at 1.99 to 2.32 Å (of which 2 Ti are now 2.62 to 2.95 Å away), and lies 0.9 Å off the site.", "By these energies the crystal can't form from N₂ and O₂ at 1000 K and 1 bar (−1.03 eV for N and −1.10 eV for O), so, of the growths that its competing phases allow, the one that needs the least of those gases is taken, whether or not it is the best. These energies put the crystal 36 meV per atom above its competing phases of other formulas, so it is taken as level with them, which narrows the chemical potentials' range or fixes them.", "There is only a bound on the energy at a charge of +1, so the levels on either side aren't settled, and nor is the energy in mid-gap.", "These numbers aren't settled, and are only for information. With the Fermi level at the valence-band top, the formation energy came out at 2.17 eV or less at a charge of +1. A bound isn't a run's energy, but that of the next charge with a weakly bound carrier added.", "With the Fermi level near enough to the valence-band top, or less than 0.78 eV below the conduction-band bottom, its energy is below zero, so it would form until it had pushed the Fermi level back.", "With two or more holes, this defect may have a lower structure than the search found, since the atoms around it can then bond or move in more ways than were tried. So the values that this is likeliest to change aren't given, and the others are for the structures that were found.", "The remaining notes are on the crystal's structure and ground state.", "Another structure of this formula, one from the Materials Project in space group Cm too but with its atoms arranged differently, lies 26 meV per atom below the crystal."]}, "run_times": {"this_property": ["Our DFT code, r²SCAN single point (16 atoms, 48 k-points): 12 s on 4 vCPUs (AMD EPYC).", "Our DFT code, HSE06 single point with band energies (16 atoms, 60 k-points, bands at 4 k-points): 2.1 min on 16 vCPUs (AMD EPYC).", "Our DFT code, r²SCAN single point with band energies (16 atoms, 108 k-points, bands at 4 k-points): 21 s on 4 vCPUs (AMD EPYC).", "Our DFT code, r²SCAN DFPT Γ-point phonons, permittivity and Born charges with their ground state (16 atoms, 80 k-points, further k-points of its own for the field's response): 61 s on 16 vCPUs (AMD EPYC).", "pydefect, finite-size charge corrections, 20 runs: 2 to 3 s each on 4 vCPUs, summing to 42 s.", "Our DFT code, r²SCAN single point, 5 runs (80 atoms, 1 k-point): from 26 s (charged cell) to 39 s (spin-polarised, charged cell) on 4 vCPUs (Intel Xeon), summing to 2.4 min.", "Its runs, timed or not, include those on the perfect crystal, and any on an element, but not those behind its hull of competing phases."]}}